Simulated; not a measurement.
{"formula": "Mg2Zr3Rh3", "space_group": "P6_3/mcm", "property": "Bader charges", "method": {"name": "r²SCAN, with Bader's analysis of the density", "program": "our DFT code", "known_error": "In our tests on over 100 crystals, our DFT code's and VASP's mean charges of an element differed by 0.01 e in the median, and by about 0.3 e at most, in perchlorates, where our DFT code's match a calculation with all the electrons."}, "notes": ["A Bader charge is not an oxidation state: in a salt it's usually smaller, and in an alloy it also counts how the atoms share the space.", "Our own script averages the atoms' charges, and gives any maximum of the density on a bond between two like atoms of a non-metal or metalloid to those atoms.", "Electrons between the atoms, as in an electride, count as an atom's unless the density has a maximum there."], "values": {"mean_charges_e": {"Mg": 1.54, "Zr": 1.34, "Rh": -2.36}, "mean_basin_volumes_Å3": {"Mg": 5.6, "Zr": 16.3, "Rh": 28.2}}, "structure": {"cell": {"a": 7.842, "c": 5.437}, "sites": [["Mg", "4d", "1/3", "2/3", 0], ["Zr", "6g", 0.2504, 0, 0.25], ["Rh", "6g", 0.6085, 0, 0.25]], "relaxed_in": "r²SCAN", "starting_structure": "a calculated one from the Alexandria database"}, "ground_state": {"method": "r²SCAN", "program": "our DFT code", "energy_above_hull_meV_per_atom": 11, "magnetic_order": "none"}, "run_times": {"this_property": ["Our DFT code, r²SCAN single point with Bader charges (16 atoms, 441 k-points): 24 s on 4 vCPUs (AMD EPYC)."]}}